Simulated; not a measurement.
{"formula": "CaCr(CO3)2", "space_group": "P-1", "property": "refractive index and optical absorption", "method": {"name": "r²SCAN+U by independent particles, moved to HSE06's gap, without excitons, local fields, phonons or spin–orbit coupling", "program": "dft", "known_error": "We have no test on magnets, and in our tests on 54 other crystals with direct gaps over 1.2 eV, it missed the refractive index measured below the gap by 3% on average."}, "notes": ["In a magnet one shift for all transitions is crude, and those within an ion's own shell, which colour many such crystals, are missing.", "The onsets share the error of HSE06's gap. In our tests on 44 magnetic insulators of 3d metals, HSE06 missed the measured gap, mostly an edge of absorption, by 0.7 eV on average, and was usually too wide.", "The remaining notes are on the crystal's structure and ground state.", "In our tests on oxides, the gap in r²SCAN with a U missed measured ones by 0.5 eV on average, and was about as often too wide as too narrow.", "r²SCAN+U can choose the wrong magnetic order, or give one to a crystal that really has none."], "values": {"refractive_index_at_long_wavelengths": 1.69, "electronic_permittivity": 2.86, "refractive_index_at_589_nm": 1.71, "refractive_index_at_589_nm_by_polarisation": {"nearly perpendicular to the ab plane": 1.58, "at 30° from a": 1.76, "at 5° from b": 1.79}, "birefringence_at_long_wavelengths": 0.2, "birefringence_at_589_nm": 0.213, "abbe_number": 48, "onset_of_direct_absorption_at_1_per_μm_eV": 4.81, "onset_above_band_gap_eV": 1.04, "onset_of_direct_absorption_at_10_per_μm_eV": 4.96, "direct_absorption_at_589_nm_per_μm": 0, "efficiency_of_an_ideal_solar_cell_0.5_μm_thick_by_direct_absorption_percent": 0.1}, "structure": {"cell": {"a": 4.719, "b": 4.952, "c": 5.954, "alpha": 91.68, "beta": 110.49, "gamma": 117.64}, "sites": [["Ca", "1a", 0, 0, 0], ["Cr", "1g", 0, 0.5, 0.5], ["C", "2i", 0.5014, 0.7264, 0.2636], ["O", "2i", 0.2381, 0.4813, 0.2745], ["O", "2i", 0.234, 0.2949, 0.7341], ["O", "2i", 0.4998, 0.0205, 0.757]], "relaxed_in": "r²SCAN+U (U = 1 eV on Cr)", "starting_structure": "a calculated one from the Alexandria database"}, "ground_state": {"method": "r²SCAN+U", "program": "dft", "energy_above_hull_meV_per_atom": 74, "magnetic_order": "antiferromagnetic"}, "notes_on_the_results": {"notes": ["Every transition is moved up by 1.74 eV, which makes the least direct gap 3.77 eV, as in HSE06. That is also its band gap.", "The transition across r²SCAN+U's least direct gap is forbidden or nearly so: its Kane energy 2|p|²/m is under 0.01 eV. No transition at that point up to 3.0 eV higher has a mean Kane energy of 1 eV.", "Direct absorption that is under 1 per μm, but can still matter in a thick piece, begins at the least direct gap of 3.77 eV.", "Some polarisation reaches 1 per μm at 4.77 eV, and at 5.05 eV all of them do, a spread of 0.28 eV. The first polarisation lies at 7° from a and the last at 16° from c, 89° apart.", "Up to 11 eV, the mean ε₂, smoothed by 0.1 eV, has peaks of 0.89 at 5.1 eV, 0.90 at 7.0 eV and 3.7 at 9.6 eV."]}, "run_times": {"this_property": ["HSE06 single point with band energies (20 atoms, 36 k-points, bands at 5 k-points, spin-polarised): 46 s on 16 vCPUs (AMD EPYC).", "r²SCAN+U single point with independent-particle optics (20 atoms, 192 k-points, 141 bands, k·p interpolation between the k-points, spin-polarised): 53 s on 16 vCPUs (AMD EPYC).", "r²SCAN+U single point with independent-particle optics (20 atoms, 192 k-points, 1 k-point for the optics, 48 empty bands, spin-polarised): 37 s on 16 vCPUs (AMD EPYC).", "Together these used 36 vCPU-minutes."]}}